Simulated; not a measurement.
{"formula": "Fe3Co3Ga2", "space_group": "Pmmm", "property": "orbital make-up of the electronic states", "method": {"name": "r²SCAN, with Löwdin's projections of the states", "program": "our DFT code", "known_error": "In our tests on 61 crystals, our DFT code and VASP agreed within 0.05 eV on a centre and 1 point on a share nine times in ten, but another choice of orbitals often changes a share by 10 to 60% of itself, and typically moves a centre by 0.1 eV, or by 0.3 for an early metal's d and 0.7 for a metal's p."}, "notes": ["Our DFT code projects the states on free atoms' orbitals, made orthogonal by Löwdin's method, and our own script averages over energy, so counts and shares are approximate.", "A shell's centre is the mean energy of the middle 80% of its filled states, over all its element's atoms, and its marks are the means around their 10% and 90% points. Its count includes its share of the bonds, so a formally empty shell has one too.", "Energies are from the Fermi level, and states are counted down to −12 eV, or −17 for Ga 4s and Ga 4p. A shell may have gaps between its marks, so its centre is a mean and needn't be a level. Weight in a distant band can pull a mark far out, and the centre too.", "Densities of states are of both spins, and are converged to about 5%, except beside narrow peaks and in dips. Those at the Fermi level are averaged over about 0.1 eV, so beside a steep edge they take in its tail.", "The rest of the states lies in shells that aren't named, such as most elements' outer s, or in no orbital, as between the atoms. Most metals' empty p shells aren't projected on, so their neighbours' counts and shares take in part of that weight.", "The remaining notes are on the crystal's structure and ground state.", "r²SCAN puts the magnetic metals Cr, Fe and Co too low in energy beside many of their compounds, so one that has been made can seem unstable, most of all where that element is among its competing phases.", "r²SCAN can give a metal moments that are too large, or that the real one lacks, and can choose the wrong order."], "structure": {"cell": {"a": 3.953, "b": 3.998, "c": 5.942}, "sites": [["Fe", "1a", 0, 0, 0], ["Fe", "2s", 0.5, 0, 0.2529], ["Co", "1c", 0, 0, 0.5], ["Co", "1f", 0.5, 0.5, 0], ["Co", "1h", 0.5, 0.5, 0.5], ["Ga", "2r", 0, 0.5, 0.2575]], "relaxed_in": "r²SCAN", "starting_structure": "a calculated one from the Alexandria database"}, "values": {"filled_shells": {"Fe 3d": {"electrons_per_atom": 6.7, "centre_eV": -2.89, "lower_mark_eV": -4.8, "upper_mark_eV": -1.1}, "Co 3d": {"electrons_per_atom": 7.9, "centre_eV": -2.21, "lower_mark_eV": -4.2, "upper_mark_eV": -0.7}, "Ga 4s": {"electrons_per_atom": 1.2, "centre_eV": -7.66, "lower_mark_eV": -10.0, "upper_mark_eV": -3.1}, "Ga 4p": {"electrons_per_atom": 2.7, "centre_eV": -4.18, "lower_mark_eV": -7.5, "upper_mark_eV": -1.4}}, "states_at_the_fermi_level_per_eV_per_atom": 0.36, "mean_states_per_eV_per_atom_in_ranges_from_the_fermi_level": {"−1.5 to 0 eV": 0.95, "−0.3 to 0 eV": 0.54, "0 to 0.3 eV": 0.3, "0 to 1.5 eV": 0.58}, "shares_at_the_fermi_level_percent": {"Co 3d": 38, "Fe 3d": 34, "Ga 4p": 12, "Ga 4s": 3, "the rest": 12}, "states_at_the_fermi_level_per_eV_per_atom_of_its_element": {"Fe 3d": 0.33, "Co 3d": 0.36, "Ga 4s": 0.046, "Ga 4p": 0.18}}, "ground_state": {"method": "r²SCAN", "program": "our DFT code", "energy_above_hull_meV_per_atom": 61, "magnetic_order": "ferromagnetic"}, "notes_on_the_results": {"notes": ["Within 1.5 eV of the Fermi level the density of states, per eV and atom and averaged over about 0.1 eV, is highest (1.75) at −1.40 eV. Within 1.5 eV of the Fermi level it is lowest (0.28) at +0.15 eV."]}, "run_times": {"this_property": ["Our DFT code, r²SCAN single point with density of states (8 atoms, 486 k-points, 3,179-point k-mesh for the density of states, spin-polarised): 48 s on 16 vCPUs (AMD EPYC)."]}}